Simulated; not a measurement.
{"formula": "NiTiMoO6", "space_group": "P4_2nm", "property": "altermagnetism and spin splitting", "method": {"name": "r²SCAN+U (U = 2.4 eV on Ni, 1.4 eV on Ti and 2.7 eV on Mo)", "program": "dft", "known_error": "Its classing of a given order agreed with a second analysis for all 137 antiferromagnets in our tests, so it is as sure as the calculated order and structure."}, "notes": ["These values belong to the calculated collinear order, which may well not be the real one, and another order would have others.", "In the calculated order, spins are opposed in half of the Ni–Ni pairs at 4.65 Å and in half at 5.51 Å. The real crystal's pattern can be another.", "The remaining notes are on the crystal's structure and ground state.", "In our tests on oxides of divalent Mn or Ni, the gap in r²SCAN with a U was mostly too narrow, by up to 1.8 eV.", "r²SCAN+U can choose the wrong magnetic order, or give one to a crystal that really has none."], "values": {"is_altermagnet": false, "largest_spin_moment_within_a_sphere_μB": 1.68, "best_other_order_less_best_altermagnet_meV_per_magnetic_atom": -5.0}, "structure": {"cell": {"a": 4.645, "c": 8.86}, "sites": [["Ni", "2a", 0, 0, 0], ["Ti", "2a", 0, 0, 0.3286], ["Mo", "2a", 0, 0, 0.6661], ["O", "4c", 0.189, 0.189, 0.5027], ["O", "4c", 0.2018, 0.2018, 0.82], ["O", "4c", 0.2061, 0.2061, 0.1729]], "relaxed_in": "r²SCAN+U (U = 2.4 eV on Ni, 1.4 eV on Ti and 2.7 eV on Mo)", "starting_structure": "a calculated one from the Alexandria database"}, "ground_state": {"method": "r²SCAN+U", "program": "dft", "energy_above_hull_meV_per_atom": 57, "magnetic_order": "antiferromagnetic"}, "notes_on_the_results": {"notes": ["It isn't an altermagnet, since a translation takes one spin's atoms to the other's, which makes the two spins' bands the same at every k-point. Of the orders that were searched, the best altermagnet lies 5 meV per Ni higher."]}}